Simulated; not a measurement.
{"material": "KSbO₃/Sr₀.₅Ca₀.₅TiO₃ on Sr₀.₅Ca₀.₅TiO₃(001)", "family": "junctions of perovskite oxides", "design": {"substrate": "Sr0.5Ca0.5TiO3", "face": "001", "first": "KSbO3", "second": "Sr0.5Ca0.5TiO3"}, "junction": "KSbO₃/Sr₀.₅Ca₀.₅TiO₃ on Sr₀.₅Ca₀.₅TiO₃(001)", "structure": "perovskite", "substrate": "Sr₀.₅Ca₀.₅TiO₃", "face": "(001)", "method": {"program": "dft", "version": "0.2.0 for most permittivities and relaxations of superlattices", "settings": "PAW at 520 eV. Each layer is relaxed in r²SCAN as a strained bulk crystal. Its band edges are those of a dielectric-dependent hybrid, which is PBE0 with its share of exact exchange set once to the inverse of the layer's electronic permittivity in r²SCAN. r²SCAN adds the shifts from a finer k-mesh and from spin–orbit coupling. The potentials at the atoms of an r²SCAN superlattice line up the two layers, whose middles are held while the interfaces relax, and the barriers are the mean of its two interfaces'."}, "check_against_measurements": {"summary": "The barrier for holes was compared with five measured junctions (Schafranek et al., 2011; Treske et al., 2015; Baniecki et al., 2017; Kim et al., 2019; Hoffmann et al., 2026), which are too few for a verdict. Two of the five are photoemission values that their authors think 0.3 and 0.4 eV too small, and two more junctions were left out since laboratories disagree. Its mean error was 0.58 eV in a value, more than the measured values' mean size of 0.34 eV, and 0.43 eV in a change between two junctions, which beats predicting no change (0.73 eV) only through one of the five. Two barriers calculated as 1.1 eV were measured as 0.16 and 0.30 eV, and one calculated as −0.54 eV as 0.15 eV. HSE06, which hadn't been chosen beforehand, did better on the same five, with 0.37 eV in a value and 0.16 eV in a change. The barrier for electrons did worse than predicting no change, with a mean error of 1.2 eV on six junctions, whose values were derived from valence offsets and gaps, or from tunnelling fits that their authors call underestimates (Kim et al., 2017 and 2019; Cho et al., 2021). Alloys and the gaps are unchecked.", "properties": {"barrier for holes": {"bar": "missed, with too few cases, an error in a change of 0.43 eV, against a bar of 0.35 and 0.73 for predicting no change, and an error in a value of 0.58 eV, against a bar of 0.17", "least_change_taken_as_resolved": "0.75 eV"}}, "failed": {"barrier for electrons": "an error in a change of 0.83 eV, against a bar of 0.13 and 0.27 for predicting no change"}}, "warnings": "An alloy is one small ordered cell, the interfaces are undoped, and the atoms don't vibrate. Whether a layer could be grown, or would relax its strain, separate or take another structure, is untested. Each bulk layer keeps a centre of inversion, so a ferroelectric is calculated unpolarised. The superlattice's free planes can polarise. In five junctions with a titanate, barring their moves in the plane changed the r²SCAN line-up by up to 0.05 eV. Relaxed in the DFT code's r²SCAN, eleven alloys' lattice constants lay from 0.1% below to 0.8% above the interpolated ones, so an alloy's strains can be out by that much. Two B cations in equal amounts are in rock-salt order, whose gap may be far from a random alloy's. The layers share an AO plane at one interface and a BO₂ plane at the other, and the barriers are the mean of the two. Those planes leave no charge even where the cations' valences differ, so any electron gas is left out.", "definitions": "The barrier for electrons is the second layer's conduction edge less the first's, and that for holes is the first's valence edge less the second's. Of the four methods, the last is the result, and the only one that the check against measurements speaks of. The substrate only sets the lattice in the plane. Strain is positive under tension, against a lattice that in an alloy is interpolated linearly between calculated ones.", "barriers_from_the_first_layer_into_the_second_eV": {"r²SCAN": {"electrons": 2.314, "holes": -0.465}, "HSE06": {"electrons": 2.787, "holes": -0.659}, "dielectric-dependent hybrid": {"electrons": 2.617, "holes": -0.973}, "that hybrid with spin–orbit coupling": {"electrons": 2.608, "holes": -0.968}}, "calculated_alignment": "staggered (type II)", "layers": [{"material": "KSbO₃", "is_an_ordered_model_of_an_alloy": false, "strains_along_the_cell_vectors_in_the_plane_percent": [-2.57, -2.57], "principal_strains_in_the_plane_percent": [-2.57, -2.57], "strain_along_the_growth_percent": 1.22, "mean_bonds_A": {"Sb–O": 1.961}, "mean_B_O_B_angles_degrees": {"in the plane": 169.6, "across the plane": 179.9}, "electronic_permittivity_r2scan": 4.27, "share_of_exact_exchange": 0.234, "orbitals_of_the_edges_r2scan": {"valence": {"O 2p": 0.999}, "conduction": {"O 2s": 0.172, "O 2p": 0.393, "Sb 5s": 0.425, "K 4s": 0.009}}, "gap_eV": {"r²SCAN": 0.635, "HSE06": 1.447, "dielectric-dependent hybrid": 2.006, "that hybrid with spin–orbit coupling": 2.006}, "structure_before_relaxing_A": {"symbols": ["O", "O", "O", "O", "O", "O", "O", "O", "O", "O", "O", "O", "Sb", "Sb", "Sb", "Sb", "K", "K", "K", "K"], "cell": [[5.462, 0.0, 0.0], [0.0, 5.462, 0.0], [0.0, 0.0, 8.053771]], "positions": [[1.22895, 1.50205, -0.201321], [3.95995, 1.22895, 0.201321], [1.50205, 4.23305, -0.201321], [4.23305, 3.95995, 0.201321], [0.273132, 0.0, 2.013443], [2.457868, 2.731, 2.013443], [1.50205, 1.22895, 4.228206], [4.23305, 1.50205, 3.825564], [1.22895, 3.95995, 4.228206], [3.95995, 4.23305, 3.825564], [-0.273132, 0.0, 6.040328], [3.004132, 2.731, 6.040328], [0.0, 0.0, 0.0], [2.731, 2.731, 0.0], [0.0, 0.0, 4.026885], [2.731, 2.731, 4.026885], [2.731, 0.0, 2.013443], [0.0, 2.731, 2.013443], [2.731, 0.0, 6.040328], [0.0, 2.731, 6.040328]]}, "structure_after_relaxing_A": {"symbols": ["O", "O", "O", "O", "O", "O", "O", "O", "O", "O", "O", "O", "Sb", "Sb", "Sb", "Sb", "K", "K", "K", "K"], "cell": [[5.462, 0.0, 0.0], [0.0, 5.462, 0.0], [0.0, -0.00044, 8.025386]], "positions": [[1.241848, 1.488776, 8.024621], [3.972848, 1.241783, 0.000765], [1.489152, 4.219776, 8.024621], [4.220152, 3.972783, 0.000765], [0.000924, -0.00011, 2.006347], [2.730076, 2.73089, 2.006347], [1.489152, 1.241563, 4.013458], [4.220152, 1.488997, 4.011928], [1.241848, 3.972563, 4.013458], [3.972848, 4.219997, 4.011928], [5.461076, -0.00033, 6.01904], [2.731924, 2.73067, 6.01904], [-0.0, -0.0, -0.0], [2.731, 2.731, 0.0], [0.0, -0.00022, 4.012693], [2.731, 2.73078, 4.012693], [2.731369, -0.00011, 2.006347], [-0.000369, 2.73089, 2.006347], [2.730631, -0.00033, 6.01904], [0.000369, 2.73067, 6.01904]]}}, {"material": "Sr₀.₅Ca₀.₅TiO₃", "is_an_ordered_model_of_an_alloy": true, "strains_along_the_cell_vectors_in_the_plane_percent": [0.0, 0.0], "principal_strains_in_the_plane_percent": [0.0, 0.0], "strain_along_the_growth_percent": 0.26, "mean_bonds_A": {"Ti–O": 1.958}, "mean_B_O_B_angles_degrees": {"in the plane": 162.3, "across the plane": 162.0}, "electronic_permittivity_r2scan": 5.66, "share_of_exact_exchange": 0.177, "orbitals_of_the_edges_r2scan": {"valence": {"O 2p": 0.995}, "conduction": {"O 2p": 0.026, "Ti 3d": 0.974}}, "gap_eV": {"r²SCAN": 2.484, "HSE06": 3.575, "dielectric-dependent hybrid": 3.65, "that hybrid with spin–orbit coupling": 3.646}, "structure_before_relaxing_A": {"symbols": ["O", "O", "O", "O", "O", "O", "O", "O", "O", "O", "O", "O", "Ti", "Ti", "Ti", "Ti", "Sr", "Ca", "Sr", "Ca"], "cell": [[5.462, 0.0, 0.0], [0.0, 5.462, 0.0], [0.0, 0.0, 7.725]], "positions": [[1.22895, 1.50205, -0.193111], [3.95995, 1.22895, 0.193111], [1.50205, 4.23305, -0.193111], [4.23305, 3.95995, 0.193111], [0.27312, 0.0, 1.93125], [2.45788, 2.731, 1.93125], [1.22895, 1.50205, 4.055611], [3.95995, 1.22895, 3.669389], [1.50205, 4.23305, 4.055611], [4.23305, 3.95995, 3.669389], [-0.27312, 0.0, 5.79375], [3.00412, 2.731, 5.79375], [0.0, 0.0, 0.0], [2.731, 2.731, 0.0], [0.0, 0.0, 3.8625], [2.731, 2.731, 3.8625], [2.731, 0.0, 1.93125], [0.0, 2.731, 1.93125], [2.731, 0.0, 5.79375], [0.0, 2.731, 5.79375]]}, "structure_after_relaxing_A": {"symbols": ["O", "O", "O", "O", "O", "O", "O", "O", "O", "O", "O", "O", "Ti", "Ti", "Ti", "Ti", "Sr", "Ca", "Sr", "Ca"], "cell": [[5.462, 0.0, 0.0], [0.0, 5.462, 0.0], [0.0, 0.0, 7.745018]], "positions": [[1.190529, 1.540457, 7.44701], [3.945173, 1.21418, -0.001865], [1.516827, 4.24782, 7.746883], [4.271471, 3.921543, 0.298008], [0.170829, 0.255725, 1.936255], [2.477437, 2.557634, 1.936255], [1.190529, 1.540457, 4.170517], [3.945173, 1.21418, 3.874374], [1.516827, 4.24782, 3.870644], [4.271471, 3.921543, 3.574501], [5.291171, -0.255725, 5.808764], [2.984563, 2.904366, 5.808764], [0.0, 0.0, -0.0], [2.731, 2.731, -0.0], [0.0, 0.0, 3.872509], [2.731, 2.731, 3.872509], [2.78313, -0.051185, 1.936255], [0.065265, 2.66761, 1.936255], [2.67887, 0.051185, 5.808764], [-0.065265, 2.79439, 5.808764]]}}], "superlattice": {"thicknesses_A": {"KSbO₃": 22.1, "Sr₀.₅Ca₀.₅TiO₃": 25.2}, "atoms_held": [1, 3, 6, 8, 11, 14, 17, 20, 23, 26, 29, 31, 34, 36, 39, 42, 45, 48, 51, 53, 56, 59, 63, 66, 70, 73, 76, 79, 82, 85, 89, 92, 95, 98, 102, 105, 108, 111, 115, 118], "structure_before_relaxing_A": {"symbols": ["O", "O", "O", "O", "O", "O", "O", "O", "O", "O", "O", "O", "O", "O", "O", "O", "O", "O", "O", "O", "O", "O", "O", "O", "O", "O", "O", "O", "O", "O", "O", "O", "O", "Sb", "Sb", "Sb", "Sb", "Sb", "Sb", "Sb", "Sb", "Sb", "Sb", "Sb", "K", "K", "K", "K", "K", "K", "K", "K", "K", "K", "K", "O", "O", "O", "O", "O", "O", "O", "O", "O", "O", "O", "O", "O", "O", "O", "O", "O", "O", "O", "O", "O", "O", "O", "O", "O", "O", "O", "O", "O", "O", "O", "O", "O", "O", "O", "O", "O", "O", "O", "Ti", "Ti", "Ti", "Ti", "Ti", "Ti", "Ti", "Ti", "Ti", "Ti", "Ti", "Ti", "Ti", "Sr", "Sr", "Sr", "Ca", "Ca", "Ca", "Sr", "Sr", "Sr", "Sr", "Ca", "Ca", "Ca"], "cell": [[5.462, 0.0, 0.0], [0.0, 5.462, 0.0], [0.0, -0.00121, 47.24112]], "positions": [[1.241848, 1.488006, 47.240355], [1.241848, 1.488776, 8.024621], [1.241848, 1.488336, 16.050007], [3.972848, 1.241343, 8.026151], [3.972848, 1.240903, 16.051537], [1.489152, 4.219006, 47.240355], [1.489152, 4.219776, 8.024621], [1.489152, 4.219336, 16.050007], [4.220152, 3.972343, 8.026151], [4.220152, 3.971903, 16.051537], [0.000924, 5.46189, 2.006347], [0.000924, 5.46145, 10.031733], [0.000924, 5.46101, 18.057119], [2.730076, 2.73089, 2.006347], [2.730076, 2.73045, 10.031733], [2.730076, 2.73001, 18.057119], [1.489152, 1.241563, 4.013458], [1.489152, 1.241123, 12.038844], [1.489152, 1.240683, 20.06423], [4.220152, 1.488997, 4.011928], [4.220152, 1.488557, 12.037314], [4.220152, 1.488117, 20.0627], [1.241848, 3.972563, 4.013458], [1.241848, 3.972123, 12.038844], [1.241848, 3.971683, 20.06423], [3.972848, 4.219997, 4.011928], [3.972848, 4.219557, 12.037314], [3.972848, 4.219117, 20.0627], [5.461076, 5.46167, 6.01904], [5.461076, 5.46123, 14.044426], [2.731924, 2.73067, 6.01904], [2.731924, 2.73023, 14.044426], [2.731924, 2.72979, 22.069812], [-0.0, 0.0, -0.0], [-0.0, 5.46156, 8.025386], [-0.0, 5.46112, 16.050772], [2.731, 2.73056, 8.025386], [2.731, 2.73012, 16.050772], [-0.0, 5.46178, 4.012693], [-0.0, 5.46134, 12.038079], [-0.0, 5.4609, 20.063465], [2.731, 2.73078, 4.012693], [2.731, 2.73034, 12.038079], [2.731, 2.7299, 20.063465], [2.731369, 5.46189, 2.006347], [2.731369, 5.46145, 10.031733], [2.731369, 5.46101, 18.057119], [5.461631, 2.73089, 2.006347], [5.461631, 2.73045, 10.031733], [5.461631, 2.73001, 18.057119], [2.730631, 5.46167, 6.01904], [2.730631, 5.46123, 14.044426], [0.000369, 2.73067, 6.01904], [0.000369, 2.73023, 14.044426], [0.000369, 2.72979, 22.069812], [1.190529, 1.539247, 23.708058], [1.190529, 1.539247, 31.453076], [1.190529, 1.539247, 39.198094], [3.945173, 1.21297, 24.004201], [3.945173, 1.21297, 31.749219], [3.945173, 1.21297, 39.494237], [3.945173, 1.21297, 47.239255], [1.516827, 4.24661, 24.007931], [1.516827, 4.24661, 31.752949], [1.516827, 4.24661, 39.497967], [4.271471, 3.920333, 24.304074], [4.271471, 3.920333, 32.049092], [4.271471, 3.920333, 39.79411], [4.271471, 3.921543, 0.298008], [0.170829, 0.254515, 25.942321], [0.170829, 0.254515, 33.687339], [0.170829, 0.254515, 41.432357], [2.477437, 2.556424, 25.942321], [2.477437, 2.556424, 33.687339], [2.477437, 2.556424, 41.432357], [1.190529, 1.539247, 28.176583], [1.190529, 1.539247, 35.921601], [1.190529, 1.539247, 43.666619], [3.945173, 1.21297, 27.88044], [3.945173, 1.21297, 35.625458], [3.945173, 1.21297, 43.370476], [1.516827, 4.24661, 27.87671], [1.516827, 4.24661, 35.621728], [1.516827, 4.24661, 43.366746], [4.271471, 3.920333, 27.580567], [4.271471, 3.920333, 35.325585], [4.271471, 3.920333, 43.070603], [5.291171, 5.205065, 22.069812], [5.291171, 5.205065, 29.81483], [5.291171, 5.205065, 37.559848], [5.291171, 5.205065, 45.304866], [2.984563, 2.903156, 29.81483], [2.984563, 2.903156, 37.559848], [2.984563, 2.903156, 45.304866], [-0.0, 5.46079, 24.006066], [-0.0, 5.46079, 31.751084], [-0.0, 5.46079, 39.496102], [2.731, 2.72979, 24.006066], [2.731, 2.72979, 31.751084], [2.731, 2.72979, 39.496102], [2.731, 2.731, -0.0], [-0.0, 5.46079, 27.878575], [-0.0, 5.46079, 35.623593], [-0.0, 5.46079, 43.368611], [2.731, 2.72979, 27.878575], [2.731, 2.72979, 35.623593], [2.731, 2.72979, 43.368611], [2.78313, 5.409605, 25.942321], [2.78313, 5.409605, 33.687339], [2.78313, 5.409605, 41.432357], [0.065265, 2.6664, 25.942321], [0.065265, 2.6664, 33.687339], [0.065265, 2.6664, 41.432357], [2.67887, 0.049975, 22.069812], [2.67887, 0.049975, 29.81483], [2.67887, 0.049975, 37.559848], [2.67887, 0.049975, 45.304866], [5.396735, 2.79318, 29.81483], [5.396735, 2.79318, 37.559848], [5.396735, 2.79318, 45.304866]]}, "structure_after_relaxing_A": {"symbols": ["O", "O", "O", "O", "O", "O", "O", "O", "O", "O", "O", "O", "O", "O", "O", "O", "O", "O", "O", "O", "O", "O", "O", "O", "O", "O", "O", "O", "O", "O", "O", "O", "O", "Sb", "Sb", "Sb", "Sb", "Sb", "Sb", "Sb", "Sb", "Sb", "Sb", "Sb", "K", "K", "K", "K", "K", "K", "K", "K", "K", "K", "K", "O", "O", "O", "O", "O", "O", "O", "O", "O", "O", "O", "O", "O", "O", "O", "O", "O", "O", "O", "O", "O", "O", "O", "O", "O", "O", "O", "O", "O", "O", "O", "O", "O", "O", "O", "O", "O", "O", "O", "Ti", "Ti", "Ti", "Ti", "Ti", "Ti", "Ti", "Ti", "Ti", "Ti", "Ti", "Ti", "Ti", "Sr", "Sr", "Sr", "Ca", "Ca", "Ca", "Sr", "Sr", "Sr", "Sr", "Ca", "Ca", "Ca"], "cell": [[5.462, 0.0, 0.0], [0.0, 5.462, 0.0], [0.0, -0.00121, 47.24112]], "positions": [[1.3608, 1.372371, 47.028116], [1.241848, 1.488776, 8.024621], [1.258968, 1.471355, 16.034955], [3.972848, 1.241343, 8.026151], [3.992174, 1.260877, 16.041974], [1.329887, 4.054045, 47.169852], [1.489152, 4.219776, 8.024621], [1.469329, 4.20004, 16.042046], [4.220152, 3.972343, 8.026151], [4.199611, 3.992731, 16.054912], [0.039596, 5.515899, 2.023004], [0.000924, 5.46145, 10.031733], [0.016723, 5.476333, 18.044917], [2.691154, 2.690995, 2.012829], [2.730076, 2.73045, 10.031733], [2.717032, 2.713109, 18.044928], [1.489682, 1.23934, 4.046819], [1.489152, 1.241123, 12.038844], [1.58915, 1.141803, 20.147245], [4.222052, 1.493328, 4.009547], [4.220152, 1.488557, 12.037314], [4.282135, 1.544156, 20.054639], [1.236004, 3.97606, 4.004641], [1.241848, 3.972123, 12.038844], [1.186428, 3.910405, 20.051941], [3.972, 4.226005, 3.972995], [3.972848, 4.219557, 12.037314], [3.874683, 4.318259, 20.047507], [5.451674, 5.452778, 6.026429], [5.461076, 5.46123, 14.044426], [2.73956, 2.742467, 6.019028], [2.731924, 2.73023, 14.044426], [2.77993, 2.785298, 22.012315], [-0.009206, 0.007532, 0.042143], [0.0, 5.46156, 8.025386], [0.000548, 5.462653, 16.041258], [2.731, 2.73056, 8.025386], [2.729821, 2.72965, 16.041273], [0.00029, 5.468106, 4.027425], [0.0, 5.46134, 12.038079], [0.00025, 5.455319, 20.046663], [2.726534, 2.731506, 4.010056], [2.731, 2.73034, 12.038079], [2.737413, 2.730888, 20.046731], [2.725883, 5.472684, 1.978654], [2.731369, 5.46145, 10.031733], [2.727732, 5.464682, 18.021136], [5.451908, 2.745099, 1.971772], [5.461631, 2.73045, 10.031733], [5.458585, 2.733651, 18.025762], [2.733155, 5.460506, 6.017853], [2.730631, 5.46123, 14.044426], [0.001353, 2.730855, 6.016722], [0.000369, 2.73023, 14.044426], [0.013093, 2.718662, 22.158019], [1.391227, 1.337895, 23.929302], [1.190529, 1.539247, 31.453076], [1.18891, 1.536114, 39.199825], [4.072718, 1.312913, 24.067585], [3.945173, 1.21297, 31.749219], [3.948619, 1.208911, 39.485552], [4.110695, 1.405414, 47.139445], [1.414365, 4.116878, 24.073706], [1.516827, 4.24661, 31.752949], [1.516747, 4.249852, 39.496354], [4.144229, 4.046344, 24.233133], [4.271471, 3.920333, 32.049092], [4.278125, 3.920639, 39.790726], [4.049749, 4.121616, 0.082638], [0.135386, 0.203526, 25.967838], [0.170829, 0.254515, 33.687339], [0.16022, 0.252968, 41.434735], [2.531849, 2.590473, 25.967495], [2.477437, 2.556424, 33.687339], [2.4914, 2.562766, 41.42101], [1.186544, 1.543983, 28.163669], [1.190529, 1.539247, 35.921601], [1.159327, 1.568585, 43.623003], [3.936448, 1.190179, 27.903845], [3.945173, 1.21297, 35.625458], [3.926248, 1.199246, 43.368802], [1.5403, 4.255915, 27.897286], [1.516827, 4.24661, 35.621728], [1.53432, 4.276836, 43.344338], [4.302099, 3.890523, 27.612122], [4.271471, 3.920333, 35.325585], [4.291519, 3.911503, 43.11344], [5.410172, 5.410908, 22.012049], [5.293925, 5.204452, 29.82481], [5.291171, 5.205065, 37.559848], [5.337149, 5.252739, 45.305366], [2.984859, 2.901907, 29.824645], [2.984563, 2.903156, 37.559848], [2.903173, 2.860845, 45.293849], [0.036618, 5.456772, 24.052236], [0.0, 5.46079, 31.751084], [9.9e-05, 5.463634, 39.470438], [2.741763, 2.698755, 24.052945], [2.731, 2.72979, 31.751084], [2.735072, 2.732652, 39.509109], [2.738437, 2.763771, 0.089234], [-0.015027, 5.463912, 27.897781], [0.0, 5.46079, 35.623593], [0.020687, 5.465916, 43.321888], [2.730328, 2.746389, 27.897782], [2.731, 2.72979, 35.623593], [2.733228, 2.717978, 43.401748], [2.767226, 5.427873, 25.949861], [2.78313, 5.409605, 33.687339], [2.791152, 5.409574, 41.423245], [0.057932, 2.678275, 25.901523], [0.065265, 2.6664, 33.687339], [0.076132, 2.674164, 41.437794], [2.75054, -0.018523, 22.195355], [2.676464, 0.052363, 29.824736], [2.67887, 0.049975, 37.559848], [2.707492, 0.019255, 45.294527], [5.397528, 2.792806, 29.804508], [5.396735, 2.79318, 37.559848], [5.392169, 2.77968, 45.295206]]}}, "run_times": ["r²SCAN relaxation of a strained layer in the DFT code, 4 runs (20 atoms): 38 to 76 s each on 16 vCPUs (AMD EPYC, Intel Xeon).", "r²SCAN bands and permittivity of a strained layer in the DFT code, 2 runs (20 atoms): 64 to 238 s each on 16 vCPUs (AMD EPYC, Intel Xeon).", "r²SCAN, HSE06, dielectric-dependent hybrid and spin–orbit levels of a strained layer in the DFT code, 2 runs (20 atoms): 91 to 105 s each on 16 vCPUs (AMD EPYC).", "r²SCAN relaxation of the superlattice (120 atoms): 461 s on 16 vCPUs (Intel Xeon)."]}